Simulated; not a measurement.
{"formula": "HoPdBi", "space_group": "F-43m", "property": "point defect", "of": {"defect": "Sn on Bi's site"}, "method": {"name": "r²SCAN supercell at one k-point, searched from several starting structures in PBEsol, corrected for its size, and set against HSE06's band edges", "program": "VASP 6.6.1, with our DFT code for the band edges and the permittivity, and pydefect 0.10.1 for the correction", "known_error": "Twenty-four acceptors' levels were 0.26 eV from measured ones on average, and mostly too deep; formation energies were 0.5 eV off for Schottky and Frenkel pairs, nearly all in halides, and a like calculation of neutral oxygen vacancies was 0.8 eV off; those tests had no host whose gap r²SCAN closes."}, "notes": ["This method can miss carriers that trap themselves on low-spin Co in its oxides, so it may miss one on Pd here, and a shallow level may in truth be deep.", "The remaining notes are on the crystal's structure and ground state.", "Ho is calculated as trivalent, with its 4f electrons held in the core, so their moment and levels are left out. Its PAW file is pslibrary's, regenerated with an added f projector that was set by agreement with VASP.", "The ground state's values with spin–orbit coupling are our DFT code's without it, plus the changes that VASP finds in r²SCAN, since our DFT code can't add it with our PAW files that hold 4f electrons in the core."], "caution": "Some of these results are doubtful; see the notes after them.", "values": {"host_band_gap_eV": 0.14, "stable_charges": [0, -1], "transition_levels": [{"charges": "0/-1", "above_valence_band_eV": 0.01, "below_conduction_band_eV": 0.13, "kind": "shallow acceptor"}], "formation_energy_with_fermi_level_at_valence_band_top_eV": {"0": -0.29, "-1": -0.28}, "formation_energy_with_fermi_level_in_mid_gap_eV": -0.36, "growth_for_these_energies": {"favours_the_defect": "most", "chemical_potentials_from_elements_at_0_K_eV": {"Sn": 0.0, "Bi": -0.2}, "in_equilibrium_with": ["solid HoPdSn (structure by analogy)"]}}, "structure": {"cell": {"a": 6.65}, "sites": [["Ho", "4a", 0, 0, 0], ["Pd", "4c", 0.25, 0.25, 0.25], ["Bi", "4b", 0.5, 0.5, 0.5]], "relaxed_in": "r²SCAN", "starting_structure": "a calculated one from the Materials Project"}, "ground_state": {"method": "r²SCAN", "program": "our DFT code", "energy_above_hull_meV_per_atom": 0, "magnetic_order_without_4f_moments": "none"}, "notes_on_the_results": {"notes": ["Its formation energy is below zero at every Fermi level, so either the crystal takes up this defect in bulk, or a competing phase that would limit it isn't listed.", "Charges from +1 to −1 were calculated, in a supercell of 48 atoms whose images lie 11.5 Å apart. There, at one mean-value k-point, away from Γ, VASP relaxed eight defect structures with PBEsol, and then, with r²SCAN, the best at each charge that the defect held. A relaxation stops, often at its first step in the second functional, once it is predicted to gain under 4 meV more in the first or 8 meV in the second, and that gain is counted. One that runs out of steps may have up to 50 meV left. The size correction (after Kumagai and Oba) uses a static permittivity of 20, from our DFT code's perturbation theory with r²SCAN. That functional gives this crystal next to no gap, so the permittivity is a rough one, from a coarse k-mesh that avoids the points of high symmetry.", "Aligned by the mean electrostatic potential, HSE06's valence-band top lies 0.09 eV below r²SCAN's, and its conduction-band bottom 0.05 eV above r²SCAN's, whose gap is 0.00 eV with the supercell's settings. Since its bands meet or nearly do, r²SCAN's edges needn't be the same states as HSE06's, so whatever rests on them is rough. Spin–orbit coupling is left out, and may narrow that gap by up to about 1 eV. The 4f electrons of Ho are held in the core, so any band edge, level or trapping that they would bring is left out. Unless it is said below, a deep level stays put while those edges move, so its depth changes by that edge's shift.", "The level (0/−1) is shallow: no deeper state of its hole was found by a search that began in PBEsol, and a hydrogen-like model with a calculated band mass of 0.24 free-electron masses binds it by under 0.01 eV.", "At a charge of −1, it has 4 Pd at 2.83 Å and 6 Ho at 3.28 Å, where Bi had 4 Pd at 2.88 Å and 6 Ho at 3.33 Å.", "With so narrow a gap in r²SCAN the bands are far from parabolic, so the band mass is rough, and so is a shallow level's depth. Only the nearest neighbours are listed, so longer bonds may be left out.", "The remaining notes are on the crystal's structure and ground state.", "The ground state's bands, in r²SCAN, touch or overlap only slightly, and that functional can close a real gap."]}, "run_times": {"this_property": ["Our DFT code, r²SCAN single point, 2 runs (3 atoms): 5 s (5×5×5 k-mesh) and 10 s (14×14×14 k-mesh) on 4 vCPUs (AMD EPYC).", "Our DFT code, HSE06 single point (3 atoms, 6×6×6 k-mesh): 10 s on 16 vCPUs (AMD EPYC).", "Our DFT code, HSE06 single point with band energies, 3 runs (3 atoms, 6×6×6 k-mesh, bands at 2 k-points): 25 to 27 s each on 16 vCPUs (AMD EPYC), summing to 77 s.", "Our DFT code, r²SCAN single point with band energies (3 atoms, 6×6×6 k-mesh, bands at 4 k-points): 7 s on 4 vCPUs (AMD EPYC).", "Our DFT code, r²SCAN DFPT permittivity and Born charges with their ground state (3 atoms, 5×5×5 k-mesh): 34 s on 4 vCPUs (AMD EPYC).", "Our DFT code, r²SCAN DFPT Γ-point phonons with their ground state (3 atoms, 5×5×5 k-mesh): 57 s on 4 vCPUs (AMD EPYC).", "pydefect, finite-size charge corrections, 7 runs: 2 s each on 4 vCPUs (AMD EPYC), summing to 14 s.", "Its runs, timed or not, include those on the perfect crystal, and any on an element, but not those behind its hull of competing phases."]}}